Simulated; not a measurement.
{"formula": "CuNiSbS3", "space_group": "P2_12_12_1", "property": "piezoelectric response", "method": {"name": "r²SCAN, from the Berry phases and stresses of strained cells, the Born charges and the vibrations at Γ, at 0 K", "program": "dft", "known_error": "In our tests of r²SCAN on three crystals like wurtzite, d₃₃ was 2 to 20% from the measured one, and a soft crystal's coefficients, or those whose electrons' and atoms' parts largely cancel, can be much further off."}, "notes": ["The coefficients are the independent ones of one domain, in Voigt's notation, with x along a and y in the plane of a and b. e is for a held strain, and d for a free crystal. Both change sign in the inverted crystal.", "The values leave out spin–orbit coupling.", "The remaining notes are on the crystal's structure and ground state.", "r²SCAN puts Cu's and Ag's filled d levels too high, so such a compound's gap is typically 0.6 to 1.1 eV too narrow, and can close."], "structure": {"cell": {"a": 4.907, "b": 7.44, "c": 12.326}, "sites": [["Cu", "4a", 0.0201, 0.1209, 0.4366], ["Ni", "4a", 0.0081, 0.6291, 0.7488], ["Sb", "4a", 0.0458, 0.1275, 0.1331], ["S", "4a", 0.2146, 0.1253, 0.9094], ["S", "4a", 0.223, 0.6296, 0.9075], ["S", "4a", 0.2191, 0.3768, 0.7045]], "relaxed_in": "r²SCAN", "starting_structure": "a calculated one from the Materials Project"}, "values": {"largest_longitudinal_e_C_per_m2": 0.05, "largest_longitudinal_d_pC_per_N": 1.4, "largest_shear_d_pC_per_N": 8.4, "size_of_hydrostatic_d_pC_per_N": 0.0, "largest_longitudinal_g_mV_m_per_N": 5.9, "largest_thickness_coupling_k2_percent": 0.0, "largest_shear_thickness_coupling_k2_percent": 0.2, "largest_clamped_film_e31f_C_per_m2": 0.17, "largest_harvesting_figure_GPa": 0.14, "e_C_per_m2": {"e14": -0.17, "e25": 0.12, "e36": -0.07}, "d_pC_per_N": {"d14": -8.4, "d25": 3.5, "d36": -2.2}, "elastic_constants_GPa": {"C11": 65.6, "C12": 38.8, "C13": 40.7, "C22": 108, "C23": 40.1, "C33": 97.2, "C44": 20.7, "C55": 33.3, "C66": 33.4}}, "ground_state": {"method": "r²SCAN", "program": "dft", "energy_above_hull_meV_per_atom": 0, "magnetic_order": "none"}, "notes_on_the_results": {"notes": ["The longitudinal e is largest in size along (x, y, z) = (0.58, 0.58, 0.58), at −0.05 C/m². Of that, −0.09 comes from the electrons with the atoms held, and +0.04 from the atoms' shifts.", "A plate's most nearly longitudinal thickness vibration has a coupling k² of under 0.1%, however the plate is cut. A shear thickness vibration's k² is up to 0.2%, with the normal along (x, y, z) = (0.68, 0.00, 0.73). Its motion is along (x, y, z) = (0.00, 1.00, 0.00), with an e of 0.12 C/m² in size and a stiffness at zero field of 26.6 GPa. The static permittivity along that normal is 28.2.", "In a film that its substrate holds in the plane, the transverse coefficient e₃₁,f, which is the charge on its faces for a stretch in the plane, is up to 0.17 C/m² in size, with the film's normal along (x, y, z) = (0.71, 0.63, 0.33). With that normal, e₃₁,f is +0.17 C/m² for a stretch along (x, y, z) = (−0.32, 0.70, −0.64), against −0.10 for one across that. Of the +0.17, +0.10 comes from the electrons with the atoms held, and +0.07 from the atoms' shifts, to which the vibration at 73 cm⁻¹ (51% Sb, 32% Cu and 15% S, by kinetic energy) gives +0.15. The harvesting figure e₃₁,f²/ε is up to 0.14 GPa, with the normal along (x, y, z) = (0.70, 0.65, 0.30), where the film's relative permittivity is 24.7.", "In size, the largest longitudinal d is 1.4 pC/N, along (x, y, z) = (0.58, 0.58, 0.58). The largest voltage coefficient g of a plate with electrodes on its faces, which is d over the free crystal's permittivity, both along its normal, is 5.9 mV m/N, along (x, y, z) = (0.59, 0.59, 0.54). The largest shear coefficient of any cut is 8.4 pC/N in size, with the field along a, and the shear in the plane normal to the field. The crystal isn't polar, so an equal pressure on all sides gives no polarisation."]}, "run_times": {"this_property": ["r²SCAN DFPT Γ-point phonons, permittivity and Born charges with their ground state (24 atoms, 108 k-points, further k-points of its own for the field's response): 13 min on 16 vCPUs (Intel Xeon).", "r²SCAN single point with Berry-phase polarisation, 7 runs (24 atoms, 216 k-points): 21 to 89 s each on 16 vCPUs, summing to 5.6 min.", "Together these used 4.8 vCPU-hours."]}}